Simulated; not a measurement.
{"formula": "PrSbO4", "space_group": "P2_1/c", "property": "band gap", "method": {"name": "HSE06, without phonons or spin–orbit coupling, but for the values that name the coupling", "program": "our DFT code"}, "notes": ["HSE06's band edges were sought on its k-mesh, at points where the ground state's bands lie at or near their edges, and where its own levels pointed to a narrower gap. So a place that symmetry doesn't fix is usually taken from those bands, and is only rough.", "Real 4f levels can lie within the gap, and absorb light below it.", "Coordinates of k are in the reciprocal axes of the conventional cell.", "The remaining notes are on the crystal's structure and ground state.", "Pr is calculated as trivalent, with its 4f electrons held in the core, so their moment and levels are left out. Its PAW file is pslibrary's, regenerated with an added f projector that was set by agreement with VASP.", "Pr's filled 4f level can really lie above the anions' bands, and narrow the gap greatly. Pr₂O₃'s measured optical gap is 3.9 eV (quoted by Boust et al., arXiv:2110.00400), while in our test HSE06 gave 5.3 with Pr's 4f shell frozen.", "The ground state's values with spin–orbit coupling are our DFT code's without it, plus the changes that VASP finds in r²SCAN, since our DFT code can't add it with our PAW files that hold 4f electrons in the core."], "caution": "Some of these results are doubtful; see the notes after them.", "values": {"band_gap_eV": 4.08, "gap_type": "indirect", "valence_top_at": "near k = (0.19, 0, −0.28)", "conduction_bottom_at": "Γ", "least_direct_gap_eV": 4.12, "least_direct_gap_at": "Γ", "band_gap_with_spin_orbit_eV": 4.08, "least_direct_gap_with_spin_orbit_eV": 4.11}, "structure": {"cell": {"a": 7.696, "b": 5.564, "c": 7.724, "beta": 100.81}, "sites": [["Pr", "4e", 0.1532, 0.2262, 0.4014], ["Sb", "4e", 0.3361, 0.7322, 0.1999], ["O", "4e", 0.1212, 0.5246, 0.1735], ["O", "4e", 0.1721, 0.5052, 0.6321], ["O", "4e", 0.333, 0.6472, 0.9467], ["O", "4e", 0.4412, 0.0872, 0.7936]], "relaxed_in": "r²SCAN", "starting_structure": "a calculated one from the Materials Project"}, "ground_state": {"method": "r²SCAN", "program": "our DFT code", "energy_above_hull_meV_per_atom": 0, "band_gap_eV": 3.07, "band_gap_with_spin_orbit_eV": 3.07, "magnetic_order_without_4f_moments": "none"}, "notes_on_the_results": {"notes": ["At their nearest, the two edges' k-points lie 0.26 Å⁻¹ apart.", "Spin–orbit coupling doesn't change the gap in VASP's r²SCAN on this structure, and so is taken not to change HSE06's. That is only an estimate. The least direct gap with it is estimated in the same way. The coupling can't be added in our DFT code, since our PAW files with 4f electrons in the core are only scalar-relativistic.", "The remaining notes are on the crystal's structure and ground state.", "Only estimates put some other structures of this formula higher, so one may still be lower. They rest partly on a stored DFT result in our DFT code's r²SCAN+rVV10, shifted by a fit to the scale of our DFT code's r²SCAN, and partly on a structure that a learned potential relaxed, and DFT didn't."], "on_the_method": {"known_error": "In our tests on crystals other than halides to which it gave 4 to 6 eV, HSE06 missed 14 measured band gaps by 0.4 eV on average, nearly always too narrow, and 28 edges of absorption by as much, either way."}}, "run_times": {"this_property": ["Our DFT code, HSE06 single point with band energies (24 atoms, 18 k-points, bands at 7 k-points): 3.0 min on 16 vCPUs (AMD EPYC)."]}}